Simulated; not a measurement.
{"formula": "Sc12Ni6P", "space_group": "Im-3", "property": "optical response and colour of a metal", "method": {"name": "r²SCAN", "program": "dft", "known_error": "In our tests on 21 metals, its reflectance near 633 nm missed the measured one by 4 percentage points in the median, but by 19 to 28 in copper, TiN and AuAl₂, and in an earlier test by 38 in VN."}, "notes": ["The spectrum is that of independent particles, without local fields or spin–orbit coupling. The free electrons' damping isn't calculated, but taken as 0.1 eV. The transitions between bands are smeared by 0.1 eV, and their lifetimes, which would smooth peaks and dips, are left out.", "A reflectance is a flat surface's at normal incidence, and the colour is that of its mirror reflection in daylight. They and ε are means over polarisations. The film is free-standing and has that mean ε, and the sunlight is AM1.5G. The sphere is far smaller than the wavelength, and a value for a range is a mean over photon energy. The dip is the lowest clear local minimum from 390 to 750 nm, and its place is only rough.", "The lowest plasmon is taken as the first energy at which ε₁ rises through zero with an ε₂ under 2, or under 5 if that zero is sharp. The strongest peak of energy loss can lie far higher. Over 8 eV ε₁ often grazes zero, so the plasmon can be many eV wide, and another zero could have counted. Its energy hasn't been tested against measurement."], "values": {"unscreened_plasma_energy_of_free_electrons_eV": 1.73, "lowest_plasmon_eV": 13.64, "interband_onset_eV": null, "reflectance_percent": {"450 nm": 50, "550 nm": 52, "633 nm": 50, "650 nm": 49}, "permittivity_at_633_nm": {"ε1": 5.3, "ε2": 19}, "dip_in_reflectance": {"wavelength_nm": 700, "reflectance_percent": 48}, "interband_ε2": {"0.5 eV": 27, "0.75 eV": 58, "1 eV": 39, "1.25 eV": 30, "1.5 eV": 21, "2 eV": 20, "3 eV": 13, "5 eV": 8.0}, "colour_CIELAB": {"L*": 77, "a*": -2, "b*": 2, "C*": 2}, "sunlight_absorbed_by_an_opaque_piece_percent": 46, "daylight_through_a_10_nm_film_percent": 24, "absorption_of_a_small_sphere_in_water_um2_per_um3": {"400 to 700 nm": 16, "700 to 1350 nm": 5.8}, "mean_interband_ε2_from_800_to_2500_nm": 36}, "structure": {"cell": {"a": 8.913}, "sites": [["Sc", "24g", 0, 0.1872, 0.2975], ["Ni", "12e", 0.1339, 0, 0.5], ["P", "2a", 0, 0, 0]], "relaxed_in": "r²SCAN", "starting_structure": "a guess, made by putting other elements into a known structure and scaling its cell"}, "ground_state": {"method": "r²SCAN", "program": "dft", "energy_above_hull_meV_per_atom": 70, "magnetic_order": "none"}, "notes_on_the_results": {"notes": ["The mean ε₁ first rises through zero at 0.36 eV, but with an ε₂ of 41 that is too damped to count as a plasmon. The lowest zero that is sharp, or has little loss, is the plasmon at 13.64 eV.", "Up to 8 eV, the mean ε₂ of the transitions between bands has local peaks of 62 at 0.8 eV and 4.7 at 7.3 eV. It is already over 1 at 0.3 eV, the lowest energy that is looked at, so no onset is given. A clear window, in which it stays under 1 just above the plasmon, is looked for only where the plasmon lies under 5 eV.", "The absorption of a small sphere of it in water has no strong, clear peak between 0.5 and 5 eV, but rises to 67 μm² per μm³ by 5 eV. The sphere's plasmon needs ε₁ near −3.5 and a small ε₂."]}, "run_times": {"this_property": ["r²SCAN single point with independent-particle optics (19 atoms, 6×6×6 k-mesh, 317 bands, k·p interpolation between the k-points): 1.9 min on 4 vCPUs (AMD EPYC)."]}}